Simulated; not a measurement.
{"formula": "CoNi2Pt", "space_group": "Pmm2", "property": "electric field gradients and quadrupole couplings", "method": {"name": "r²SCAN", "program": "our DFT code", "known_error": "These runs use our DFT code's usual PAW data, as the ground state did."}, "notes": ["The gradients are for atoms at rest. Vzz is the tensor's principal value of largest size. A coupling is the size of eQVzz/h, for the isotope's tabulated quadrupole moment Q (Stone, IAEA, INDC(NDS)-0833, 2021). A site's number counts its element's sites in the structure's order.", "Spin–orbit coupling is left out, which can move the gradients at and beside Pt. In our tests it moved some heavy elements' by next to nothing, and Bi's in Bi₂Se₃ by over half.", "We haven't compared a gradient at Pt with measurement, so the known error doesn't cover it.", "The gradients are those of the magnetic state, whose order, uneven filling of the orbitals or slight distortion can give a site a gradient or an asymmetry that the structure's symmetry forbids. Where it makes a site's atoms differ, the largest is given. An NQR line leaves out the hyperfine field of that order, which would split it.", "The remaining notes are on the crystal's structure and ground state.", "r²SCAN puts the magnetic metals Cr, Fe and Co too low in energy beside many of their compounds, so one that has been made can seem unstable, most of all where that element is among its competing phases.", "r²SCAN can give a metal moments that are too large, or that the real one lacks, and can choose the wrong order."], "caution": "Some of these results are doubtful; see the notes after them.", "structure": {"cell": {"a": 2.602, "b": 3.587, "c": 5.133}, "sites": [["Co", "1a", 0, 0, 0], ["Ni", "1a", 0, 0, 0.4663], ["Ni", "1d", 0.5, 0.5, 0.2338], ["Pt", "1d", 0.5, 0.5, 0.7339]], "relaxed_in": "r²SCAN", "starting_structure": "a calculated one from the Alexandria database"}, "values": {"sites": {"Co": {"Vzz_1e21_V_per_m2": -4.44, "asymmetry": 0.19, "isotope": "59Co", "quadrupole_coupling_size_MHz": 45.1, "highest_NQR_line_MHz": 9.63}, "Ni1": {"Vzz_1e21_V_per_m2": 2.43, "asymmetry": 0.47, "isotope": "61Ni", "quadrupole_coupling_size_MHz": 9.53, "highest_NQR_line_MHz": 4.94}, "Ni2": {"Vzz_1e21_V_per_m2": -1.69, "asymmetry": 0.78, "isotope": "61Ni", "quadrupole_coupling_size_MHz": 6.62, "highest_NQR_line_MHz": 3.63}, "Pt": {"Vzz_1e21_V_per_m2": -11.1, "asymmetry": 0.78, "Vzz_axis": "along a (towards a neighbouring Pt)"}}}, "ground_state": {"method": "r²SCAN", "program": "our DFT code", "energy_above_hull_meV_per_atom": 42, "magnetic_order": "ferromagnetic"}, "notes_on_the_results": {"notes": ["By Löwdin's projections in our DFT code, Pt's d orbitals hold 9.04 electrons, and dxy + dx²−y² − (dxz + dyz)/2 − dz² is +0.05, with z along the axis of Vzz. These counts move charge from anions to cations, so they compare only between sites with like neighbours, and to about 0.03 electron. A positive imbalance makes Vzz more positive, but uneven p orbitals, which aren't counted, often outweigh it.", "The gradient at Pt is what is left of large parts that cancel.", "The gradient at Ni1 and Ni2 is less sure than the known error says. In our repeats of gradients over 0.3 × 10²¹ V/m² that passed our other checks, our DFT code's and VASP's sizes differed by over a quarter at 17 of 48 sites of Ni, against 4% of the sites of most other elements.", "At Co, Ni1 and Ni2, a coarser mesh of k-points may change the gradient by up to a quarter, or by 0.04 × 10²¹ V/m² where it is small.", "The remaining notes are on the crystal's structure and ground state.", "Another structure of this formula, one from Alexandria in space group I-4m2, lies 24 meV per atom below the crystal."]}, "run_times": {"this_property": ["Our DFT code, r²SCAN single point with electric field gradients (4 atoms, 20,460 k-points, spin-polarised): 3.7 min on 16 vCPUs (Intel Xeon).", "Our DFT code, r²SCAN single point with electric field gradients on a coarser k-mesh as a check (4 atoms, 7,744 k-points, spin-polarised): 2.1 min on 16 vCPUs (Intel Xeon).", "Our DFT code, r²SCAN single point (4 atoms, 4,212 k-points, spin-polarised): 58 s on 16 vCPUs (AMD EPYC).", "Together these used 1.8 vCPU-hours."]}}